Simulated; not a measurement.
{"stack": "nitrided SiO₂ on Si(001)", "model": "The clean cell has 262 atoms and is 12.2 × 12.2 Å in the plane. It repeats 18 Å of Si and 12 Å of amorphous SiO₂, with no vacuum. In the plane the Si has r²SCAN's lattice constant (a = 5.444 Å). The film is one small, fully bonded network of about 2.3 g/cm³, which stands in for the glass. It has six N atoms near interface 1 and three near interface 2, but its band edges and permittivity are taken as the pure oxide's. The channel's atoms with one, two and three bonds to O or N number 4, 4 and 2 at interface 1, and 4, 6 and 1 at interface 2. The cell is one of 48 networks that were annealed by switching bonds under a model of springs, with five H atoms on chosen sorts of site. The learned potential PET-MAD relaxed the lowest, and r²SCAN chose among eight for a low energy, a clean gap, a small field in the channel and a usual density. The cell was aged until 47 anneals and pushes with PET-MAD proposed nothing that r²SCAN put 0.01 eV lower. r²SCAN then relaxed its atoms and its period. A real interface has many local structures, and this is only one.", "method": "Plane-wave PAW DFT, with waves that fade out about a cutoff of 510 eV and end at 561, the one k-point (¼, ¼, ¼) and 0.01 eV of Gaussian smearing. The meta-GGA r²SCAN and the screened hybrid HSE06 each relaxed all the atoms, at a fixed lattice. A layer's band edges are calculated apart, in the same functional on a k-mesh, and lined up by the potential at its inner atoms. They are the bulk material's, and lack a thin layer's confinement, though a monolayer's are those of the lone sheet. A crystal's have r²SCAN's shift from spin–orbit coupling, which nothing else has, and a glass's lie in the tails of its bands. The edges of Si are its own crystal's, unstrained, over the whole zone and with r²SCAN's shift from spin–orbit coupling. The edges of amorphous SiO₂ are the mean highest filled and lowest empty levels of 6 bulk cells of about 110 atoms, less any on an atom that lacks a bond. They lie in its bands' tails, lack spin–orbit coupling, and in HSE06 scatter by 0.03 and 0.02 eV. Learned potentials quenched those cells, which were picked from more for a low energy and a wide gap, and DFT relaxed them.", "known_errors": "Against 36 measured valence offsets at insulators, HSE06 was 0.73 eV off on average (36% of their size), mostly too low. That missed our marks, but beat predicting no change between like cases. Against 21 measured barriers for electrons, counted from either edge of the channel, HSE06 was 0.62 eV off on average (19% of their size). That missed our marks, but beat predicting no change between like cases. Laboratories differ by over 1 eV on several of these pairs, and many samples have an interlayer that these stacks lack. So small an interface with a glass has a dipole of its own: over the unstrained models of SiO₂ on Si(001), HSE06's barrier for holes runs from 3.4 to 4.1 eV, a range of 18%. G₀W₀'s edges aren't shown to be better than the hybrids'. It has no vertex terms or vibrations, its gap of Si is 1.41 eV, or 26% over the 1.12 measured at room temperature, and a start from r²SCAN made seven crystals' gaps 6 to 15% narrower.", "band_offsets": [{"at": "interface 1, Si(001) under nitrided SiO₂", "from": "Si", "into": "amorphous SiO₂", "barrier for holes, eV": {"HSE06": 3.81, "HISS": 4.31, "TASK": 3.62, "r²SCAN": 3.22}, "barrier for electrons, eV": {"HSE06": 2.53, "HISS": 2.83, "TASK": 3.87, "r²SCAN": 2.38}}, {"at": "interface 2, Si(001) under nitrided SiO₂", "from": "Si", "into": "amorphous SiO₂", "barrier for holes, eV": {"HSE06": 3.77, "HISS": 4.27, "TASK": 3.57, "r²SCAN": 3.19}, "barrier for electrons, eV": {"HSE06": 2.58, "HISS": 2.86, "TASK": 3.92, "r²SCAN": 2.41}}], "layers": [{"material": "Si", "heights_angstrom": [0.0, 17.9], "bulk_gap_eV": {"HSE06": 1.13, "HISS": 1.41, "TASK": 1.0, "r²SCAN": 0.76}, "the edges' shifts by G₀W₀ from HSE06, in the bulk crystal, eV": {"valence": -0.55, "conduction": -0.27}, "HSE06's slope of an electron's energy along z, eV/nm, by a fit that is drawn towards zero where the sites scatter": -0.01}, {"material": "amorphous SiO₂", "heights_angstrom": [17.9, 29.8], "bulk_gap_eV": {"HSE06": 7.47, "HISS": 8.54, "TASK": 8.5, "r²SCAN": 6.36}, "HSE06's slope of an electron's energy along z, eV/nm, by a fit that is drawn towards zero where the sites scatter": 0.05}], "this_cell's_own_gap_at_its_k_point_eV": {"HSE06": 1.78, "HISS": 2.07, "TASK": 1.68, "r²SCAN": 1.37}, "structure_in_HSE06": {"lattice_angstrom": [[12.174, 0.0, 0.0], [0.0, 12.174, 0.0], [0.177, 0.042, 29.786]], "symbols": ["Si", "Si", "Si", "Si", "Si", "Si", "Si", "Si", "Si", "Si", "Si", "Si", "Si", "Si", "Si", "Si", "Si", "Si", "Si", "Si", "Si", "Si", "Si", "Si", "Si", "Si", "Si", "Si", "Si", "Si", "Si", "Si", "Si", "Si", "Si", "Si", "Si", "Si", "Si", "Si", "Si", "Si", "Si", "Si", "Si", "Si", "Si", "Si", "Si", "Si", "Si", "Si", "Si", "Si", "Si", "Si", "Si", "Si", "Si", "Si", "Si", "Si", "Si", "Si", "Si", "Si", "Si", "Si", "Si", "Si", "Si", "Si", "Si", "Si", "Si", "Si", "Si", "Si", "Si", "Si", "Si", "Si", "Si", "Si", "Si", "Si", "Si", "Si", "Si", "Si", "Si", "Si", "Si", "Si", "Si", "Si", "Si", "Si", "Si", "Si", "Si", "Si", "Si", "Si", "Si", "Si", "Si", "Si", "Si", "Si", "Si", "Si", "Si", "Si", "Si", "Si", "Si", "Si", "Si", "Si", "Si", "Si", "Si", "Si", "Si", "Si", "Si", "Si", "Si", "Si", "Si", "H", "H", "O", "O", "H", "N", "N", "N", "N", "N", "N", "N", "N", "N", "H", "Si", "H", "Si", "Si", "Si", "Si", "Si", "Si", "Si", "Si", "Si", "Si", "Si", "Si", "Si", "Si", "Si", "Si", "Si", "Si", "Si", "Si", "Si", "Si", "Si", "Si", "Si", "Si", "Si", "Si", "Si", "Si", "Si", "Si", "Si", "Si", "Si", "Si", "Si", "O", "O", "O", "O", "O", "O", "O", "O", "O", "O", "O", "O", "O", "O", "O", "O", "O", "O", "O", "O", "O", "O", "O", "O", "O", "O", "O", "O", "O", "O", "O", "O", "O", "O", "O", "O", "O", "O", "O", "O", "O", "O", "O", "O", "O", "O", "O", "O", "O", "O", "O", "O", "O", "O", "O", "O", "O", "O", "O", "O", "O", "O", "O", "O", "O", "O", "O", "O", "O", "O", "O", "O", "O", "O", "O", "O", "O"], "positions_angstrom": [[1.9, 4.64, -0.15], [3.43, 9.27, 0.73], [1.61, 0.29, 0.38], [5.78, 1.91, 0.68], [4.02, 5.37, 0.58], [8.5, 6.99, 0.75], [6.37, 10.36, 0.63], [10.7, 11.73, 0.34], [8.76, 3.04, 0.58], [10.77, 7.88, 0.62], [0.07, 6.33, 1.58], [2.42, 10.93, 1.97], [1.41, 2.2, 1.77], [3.75, 7.29, 1.89], [4.86, 3.66, 1.92], [7.35, 8.64, 1.92], [6.1, 0.03, 2.02], [8.61, 4.96, 1.91], [9.79, 1.26, 1.75], [10.94, 9.88, 1.82], [0.6, 10.3, 3.25], [1.84, 6.75, 3.14], [4.24, 11.64, 3.31], [3.08, 2.96, 3.27], [5.56, 7.91, 3.25], [6.74, 4.32, 3.21], [9.17, 9.28, 3.26], [8.03, 0.61, 3.23], [10.56, 5.44, 3.11], [11.64, 1.84, 3.12], [1.25, 8.51, 4.6], [0.04, 0.02, 4.54], [3.7, 1.24, 4.7], [2.43, 4.88, 4.5], [6.15, 6.1, 4.61], [4.9, 9.76, 4.58], [8.58, 11.02, 4.67], [7.38, 2.47, 4.54], [11.06, 3.65, 4.54], [9.86, 7.33, 4.45], [0.66, 4.28, 5.92], [3.09, 9.13, 5.93], [1.84, 0.62, 5.96], [5.58, 1.86, 5.96], [4.27, 5.49, 5.89], [8.03, 6.72, 5.88], [6.72, 10.38, 5.95], [10.43, 11.61, 5.97], [9.21, 3.08, 5.9], [11.6, 7.92, 5.93], [0.05, 6.1, 7.28], [2.47, 10.95, 7.29], [1.26, 2.47, 7.3], [3.69, 7.3, 7.28], [4.92, 3.69, 7.28], [7.37, 8.53, 7.26], [6.14, 0.02, 7.31], [8.6, 4.91, 7.27], [9.81, 1.27, 7.29], [11.02, 9.75, 7.29], [0.67, 10.33, 8.66], [1.87, 6.71, 8.65], [4.3, 11.58, 8.64], [3.09, 3.07, 8.65], [5.54, 7.91, 8.62], [6.75, 4.31, 8.62], [9.18, 9.15, 8.64], [7.99, 0.63, 8.64], [10.41, 5.51, 8.65], [11.62, 1.87, 8.66], [1.26, 8.51, 10.04], [0.06, 12.18, 9.98], [3.69, 1.23, 9.99], [2.51, 4.9, 10.03], [6.15, 6.12, 10.02], [4.9, 9.73, 9.99], [8.58, 10.97, 10.0], [7.37, 2.47, 9.96], [11.03, 3.7, 10.01], [9.79, 7.33, 10.02], [0.68, 4.29, 11.38], [3.09, 9.12, 11.39], [1.87, 0.6, 11.36], [5.53, 1.85, 11.29], [4.33, 5.54, 11.4], [7.97, 6.72, 11.4], [6.73, 10.34, 11.33], [10.43, 11.57, 11.33], [9.19, 3.09, 11.32], [11.6, 7.93, 11.4], [12.22, 6.09, 12.75], [2.43, 10.94, 12.74], [1.31, 2.44, 12.71], [3.71, 7.36, 12.82], [4.99, 3.68, 12.67], [7.34, 8.55, 12.74], [6.08, 12.18, 12.63], [8.59, 4.87, 12.74], [9.84, 1.26, 12.61], [11.0, 9.78, 12.75], [0.61, 10.35, 14.18], [1.83, 6.74, 14.14], [4.27, 11.55, 14.03], [3.19, 3.05, 14.01], [5.57, 7.98, 14.19], [6.77, 4.25, 14.11], [9.16, 9.18, 14.09], [7.96, 0.66, 13.84], [10.42, 5.42, 14.12], [11.65, 1.81, 14.03], [1.18, 8.53, 15.59], [12.19, 0.05, 15.51], [3.76, 1.22, 15.37], [2.52, 4.84, 15.35], [6.17, 6.05, 15.49], [4.96, 9.88, 15.54], [8.54, 11.13, 15.29], [7.41, 2.36, 15.35], [11.04, 3.56, 15.48], [9.79, 7.29, 15.37], [0.88, 3.86, 16.69], [3.19, 8.89, 16.8], [1.87, 0.91, 16.73], [5.76, 1.27, 16.6], [4.17, 5.82, 16.71], [7.93, 6.98, 16.72], [6.63, 11.22, 16.68], [10.12, 12.18, 16.68], [9.37, 2.4, 16.66], [11.38, 8.09, 16.88], [11.19, 7.47, 19.23], [10.79, 9.46, 16.93], [5.59, 1.83, 17.97], [0.91, 5.79, 29.95], [1.46, 3.44, 30.45], [4.92, 5.58, -0.58], [3.01, 9.49, 18.44], [7.2, 10.8, 18.34], [9.39, 3.3, 20.78], [10.96, 9.02, 20.04], [9.95, 6.21, 19.66], [9.97, 11.35, 18.23], [0.21, 0.12, 29.36], [3.78, 2.06, 26.9], [8.23, 1.05, 27.87], [7.27, 1.35, 27.8], [8.74, 8.17, 23.72], [9.67, 7.54, 24.66], [4.62, 2.46, 25.43], [1.96, 10.8, 18.81], [4.37, 5.43, 24.64], [12.24, 0.85, 27.77], [6.98, 1.23, 23.98], [4.21, 0.86, 28.06], [2.91, 10.58, 21.64], [8.72, 10.99, 25.16], [8.48, 11.67, 19.08], [0.84, 5.22, 19.52], [7.04, 5.64, 23.38], [11.2, 10.58, 19.2], [10.8, 8.39, 27.33], [7.04, 9.1, 18.51], [3.81, 5.59, 19.72], [2.85, 8.75, 27.74], [8.41, 6.69, 19.01], [1.57, 4.65, 24.72], [9.39, 2.27, 27.6], [0.93, 9.12, 23.61], [4.31, 0.31, 23.56], [8.44, 11.56, 28.14], [11.65, 10.91, 25.74], [4.07, 8.74, 19.61], [2.29, 2.94, 27.08], [8.39, 2.7, 19.49], [5.25, 7.86, 26.48], [10.73, 9.02, 21.78], [4.36, 10.66, 26.16], [0.88, 7.24, 25.96], [8.14, 7.0, 27.5], [6.55, 4.73, 20.54], [9.31, 2.4, 22.3], [10.98, 4.48, 23.53], [8.96, 4.63, 25.64], [10.37, 4.8, 20.69], [10.09, 11.68, 21.4], [3.48, 11.93, 22.31], [4.04, 9.61, 20.98], [7.39, 2.63, 30.12], [0.43, 6.79, 19.7], [11.48, 7.42, 26.25], [2.34, 4.99, 20.06], [1.98, 11.05, 20.41], [7.31, 10.86, 29.05], [2.89, 5.25, 24.01], [0.42, 10.47, 18.38], [7.44, 7.2, 23.54], [0.32, 12.04, 26.5], [2.15, 9.72, 22.76], [9.42, 8.2, 22.24], [10.48, 10.5, 22.41], [5.57, 8.75, 19.04], [3.71, 7.36, 17.01], [11.25, 9.86, 26.9], [4.17, 11.39, 24.75], [5.84, 0.51, 23.08], [8.37, 9.64, 24.31], [7.24, 8.49, 17.01], [1.39, 7.92, 24.59], [5.35, 9.39, 25.92], [11.35, 11.7, 20.38], [10.35, 5.03, 24.91], [2.33, 12.15, 17.99], [11.32, 8.09, 28.82], [8.77, 11.16, 20.59], [9.83, 0.9, 22.06], [2.57, 9.19, 29.25], [4.84, 11.76, 27.26], [6.91, 3.29, 19.87], [2.98, 10.01, 26.73], [5.44, 5.54, 23.47], [3.84, 1.76, 24.16], [0.35, 10.29, 24.56], [7.16, 5.83, 19.55], [9.53, 3.31, 28.85], [4.66, 4.08, 25.47], [10.27, 11.44, 25.09], [10.49, 5.33, 22.24], [8.2, 1.1, 19.27], [1.67, 7.81, 27.23], [8.13, 8.28, 19.4], [7.91, 0.07, 24.57], [4.27, 7.95, 27.77], [7.32, 4.98, 21.94], [4.23, 5.17, 18.21], [0.72, 4.88, 17.95], [1.16, 2.01, 27.72], [9.87, 11.34, 28.91], [8.69, 5.65, 26.85], [6.72, 7.36, 26.84], [9.03, 3.21, 18.09], [7.85, 2.22, 23.02], [5.34, 1.49, 29.02], [1.11, 5.67, 25.86], [10.38, 3.0, 23.33], [1.89, 3.31, 25.56], [11.88, 4.35, 20.28], [4.53, 6.78, 25.51], [12.03, 8.49, 22.58], [9.2, 8.19, 27.26], [3.72, 7.19, 19.93], [2.33, 4.23, 28.08], [1.39, 2.4, 17.26], [7.78, 4.77, 24.53], [5.05, 9.87, 29.97], [4.95, 4.92, 20.66], [6.18, 1.96, 25.22], [10.8, 1.51, 27.49], [7.96, 6.78, 29.08], [8.35, 10.77, 26.72], [0.42, 4.44, 23.63], [9.04, 3.15, 26.27], [2.95, 0.44, 28.99]]}, "run_times": ["r²SCAN relaxation (262 atoms): 54 s on 16 vCPUs (AMD EPYC).", "r²SCAN single point with a search for lower states in the DFT code (262 atoms): 115 s on 16 vCPUs (AMD EPYC).", "HSE06 relaxation (262 atoms): 19 s on one H200.", "HSE06 single point with a search for lower states in the DFT code (262 atoms): 33 s on one H200.", "HISS single point with a search for lower states in the DFT code (262 atoms): 62 s on one H200.", "TASK single point with a search for lower states in the DFT code (262 atoms): 135 s on 16 vCPUs (AMD EPYC)."]}